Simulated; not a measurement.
{"material": "amorphous SiO₂/largely crystalline HfO₂ with an oxide layer of 75% Zr and 25% Sc", "family": "dipole layers between amorphous silica and largely crystalline hafnia", "design": {"dopant": "Zr", "codopant": "Sc", "share": 25}, "added_cations_1e14_per_cm2": {"Sc": 1.81, "Zr": 5.44}, "method": "Learned potentials made this structure. NEP89 quenched the two films, and PET-MAD relaxed them, and then, with every mass set to 25 u, melted the middle of the stack at 5000 K, held it at 3200 K for 4.5 ps, cooled it to 1400 K in 9 ps and then to 100 K, and relaxed it. r²SCAN at 500 eV (PAW, Γ point, dipole correction) then relaxed it for up to 12 steps, towards 0.12 eV/Å. Atoms tagged 0 stayed where the potentials put them, and those tagged 2 moved as one body. The undoped stacks' and crystalline oxides' values were calculated beforehand in the DFT code, with the same PAW files. A threshold shift is the vacuum step of a blank, which is the same stack with a layer of HfO₂, less this stack's.", "check_against_measurements": "This method missed its check: for six elements, differences between mean shifts were 0.32 V off, where 0.25 was allowed and predicting no change gives 0.44. That supports a large change's direction, and not its size. The other quantities are unchecked. Measured with Sc alone, in other stacks: −0.05 V for a whole film of its oxide, with fixed charge taken out (Adachi et al., ECS Transactions 11(4), 157, 2007). No measured shift was compared for Zr.", "limits": "There is no silicon channel, gate metal or fixed charge, and the layer was put at the interface by hand. The potentials have no explicit long-range electrostatics. PET-MAD's energies favour large dipoles more than r²SCAN's do, so it probably exaggerates differences between layers. The slab's free faces can set its gap. The melt's height is fixed by an assumed volume for each oxide, which the added thickness mostly repeats.", "note": "This is one small glass. Its step scatters from glass to glass by 0.6 to 1.2 V, depending on the layer, so only the mean of many is a prediction. A state's shares are as the DFT code divides it among the atoms, and another division would give other shares.", "zero_of_the_shifts": "The blank only adds HfO₂ to HfO₂, which should shift nothing, yet its vacuum step lies 0.26 ± 0.05 V from that of the stack with no layer, for an unknown cause. So the zero of these shifts is unsure by about that much, and those from the blank were mostly more negative than the measured ones. This layer's mean shift is negative from the blank and positive from the stack with no layer, so the calculation doesn't show which way it moves a threshold.", "threshold_shift_of_all_cells_V": {"mean": -0.095, "standard_error": 0.066, "cells": 127, "mean_from_the_stack_with_no_layer": 0.167}, "r2SCAN": {"vacuum_step_hafnia_less_silica_eV": -1.091, "slab_gap_eV": 4.037, "highest_filled_state_shares": {"O": 0.95, "Si": 0.0, "Hf": 0.05, "Zr": 0.0, "Sc": 0.0}, "lowest_empty_state_shares": {"O": 0.36, "Si": 0.01, "Hf": 0.1, "Zr": 0.51, "Sc": 0.02}, "threshold_shift_V": -0.569, "largest_force_left_eV_per_angstrom": 0.072, "dopants": {"Sc": {"effective_coordination_number": 4.42, "oxygen_bond_angstrom": 2.03, "share_of_its_oxygens_on_Si": 0.11, "share_of_its_oxygens_on_Hf": 0.78}, "Zr": {"effective_coordination_number": 4.9, "oxygen_bond_angstrom": 2.046, "share_of_its_oxygens_on_Si": 0.39, "share_of_its_oxygens_on_Hf": 0.64}}, "Si_O_Si_bridges": 43, "oxygens_on_one_Si": 10, "O_O_bonds": 0}, "structure_from_the_learned_potentials": {"cell_angstrom": [10.5, 10.5, 29.0], "elements": "O O O O O O Si O O O O Si O Si O O O O O O Si Si O O O Si O O Si Si O O Si O O O Si Si O O O Si O Si O Si O O O O O Si Si Si O O Si Si O Si O Si O Si O O O Si O O O Si O Hf Hf O O Hf O Hf Hf O O Hf O O Hf O O O O O Hf Hf Hf O O O O O O Hf O Hf O O O Hf O Hf O Hf Hf Hf O O Hf O O O O O O Hf O O O O O O O O Hf O O O Hf Hf O O Hf Hf O O Zr O Sc O Zr Zr O O O O O O O O O O Sc O Zr O Zr Zr O", "tags": "01110010100100101010101110010100001011001011010001100111001001001101110112221122112222222111111122212222122211122111112121111222112112212122211111111111111111111111111", "positions_angstrom": [[5.513, 0.102, 5.538], [9.67, 0.722, 9.874], [10.243, 6.479, 12.099], [6.269, 6.801, 10.128], [1.048, 9.253, 6.301], [4.401, 6.578, 8.426], [4.377, 3.412, 9.692], [0.268, 1.223, 5.497], [2.978, 0.985, 12.909], [9.171, 1.807, 7.483], [7.974, 6.078, 5.369], [4.347, 0.322, 13.434], [6.774, 4.021, 6.347], [9.333, 6.546, 8.11], [6.518, 0.191, 10.017], [2.059, 8.61, 8.615], [9.997, 8.838, 10.828], [5.366, 3.629, 8.428], [9.292, 6.593, 9.716], [2.837, 3.448, 8.988], [5.173, 7.64, 9.325], [8.251, 4.642, 6.147], [7.165, 2.227, 11.648], [7.525, 4.995, 11.76], [9.802, 3.647, 12.35], [6.03, 10.327, 8.552], [4.247, 4.987, 6.384], [7.902, 7.568, 11.882], [10.263, 1.562, 8.635], [2.567, 8.721, 10.201], [8.074, 7.434, 7.556], [4.642, 2.486, 6.13], [9.298, 1.867, 5.863], [9.106, 3.44, 5.425], [0.476, 0.424, 12.158], [2.879, 0.58, 6.037], [6.03, 1.262, 11.112], [0.271, 4.882, 12.175], [4.71, 0.629, 8.011], [7.489, 8.835, 5.442], [0.712, 2.5, 19.117], [4.408, 0.924, 6.421], [2.016, 7.837, 11.462], [1.941, 0.847, 11.668], [7.22, 0.104, 7.498], [4.874, 4.656, 12.552], [5.75, 8.758, 8.315], [9.016, 5.047, 7.536], [2.831, 7.26, 6.481], [1.89, 2.328, 11.099], [2.439, 10.296, 10.561], [1.318, 0.357, 6.417], [1.547, 7.996, 7.208], [1.538, 3.423, 9.989], [4.658, 4.478, 10.932], [1.233, 4.765, 10.863], [7.268, 7.373, 6.122], [4.265, 6.544, 6.804], [6.55, 6.635, 15.657], [5.257, 3.793, 6.816], [1.049, 0.831, 7.954], [6.82, 6.384, 11.57], [5.643, 7.14, 6.162], [7.098, 10.354, 5.886], [4.737, 2.015, 10.47], [4.163, 8.404, 10.308], [0.276, 7.023, 7.49], [9.725, 10.391, 11.266], [5.472, 6.311, 12.637], [0.237, 3.026, 9.15], [8.124, 0.929, 5.225], [9.335, 7.413, 11.102], [3.182, 5.677, 17.765], [0.323, 1.877, 23.345], [0.323, 7.132, 23.343], [5.576, 3.03, 23.766], [7.448, 10.389, 17.346], [7.244, 8.429, 16.773], [9.077, 8.282, 23.768], [9.074, 9.717, 22.239], [0.183, 0.556, 19.512], [9.135, 9.836, 20.128], [2.068, 8.28, 23.769], [7.323, 7.134, 23.348], [7.322, 0.628, 21.758], [3.822, 0.628, 21.756], [2.073, 4.466, 22.246], [5.574, 8.281, 23.775], [9.074, 5.84, 23.716], [3.311, 6.84, 14.458], [6.09, 1.733, 19.441], [7.219, 5.291, 18.095], [0.199, 4.717, 15.608], [0.076, 9.02, 16.01], [7.286, 10.448, 19.417], [2.086, 8.957, 16.655], [7.326, 3.354, 21.951], [3.823, 5.879, 21.761], [0.326, 5.871, 21.763], [9.07, 7.903, 16.581], [0.325, 3.345, 21.954], [3.822, 7.13, 23.347], [5.57, 0.59, 23.713], [2.072, 9.715, 22.238], [4.779, 1.167, 14.75], [0.323, 8.595, 21.945], [2.076, 5.838, 23.717], [5.575, 4.47, 22.242], [0.976, 5.174, 13.621], [4.073, 0.962, 19.617], [8.84, 4.405, 20.102], [5.573, 9.718, 22.244], [9.077, 4.468, 22.245], [6.768, 6.452, 19.689], [5.815, 4.386, 20.096], [0.289, 4.895, 17.662], [3.895, 4.915, 19.406], [5.494, 9.923, 20.192], [2.071, 3.027, 23.774], [4.589, 8.183, 16.348], [3.824, 3.353, 21.957], [8.708, 1.622, 19.003], [7.594, 2.963, 17.138], [7.003, 4.695, 16.167], [2.704, 1.51, 16.103], [9.072, 0.587, 23.712], [3.824, 8.602, 21.958], [0.322, 0.621, 21.76], [7.212, 8.203, 18.792], [2.075, 4.784, 20.192], [7.322, 5.88, 21.764], [2.192, 4.037, 15.801], [8.93, 1.415, 16.626], [9.074, 3.029, 23.771], [5.571, 5.839, 23.716], [3.513, 2.829, 18.821], [7.324, 1.884, 23.341], [2.802, 7.019, 16.437], [7.322, 8.602, 21.957], [2.072, 0.585, 23.71], [3.822, 1.88, 23.342], [7.362, 3.22, 19.127], [2.116, 0.045, 19.859], [9.265, 10.373, 15.254], [0.254, 4.393, 19.503], [8.698, 4.656, 14.975], [7.748, 0.121, 13.947], [5.926, 3.877, 13.536], [7.933, 3.403, 13.064], [3.667, 10.228, 16.203], [0.691, 8.761, 14.095], [10.428, 2.717, 16.254], [4.406, 0.086, 17.882], [10.468, 0.101, 17.524], [7.947, 1.987, 14.609], [4.006, 9.355, 14.002], [5.573, 0.324, 12.393], [5.129, 4.023, 16.118], [0.919, 6.726, 15.743], [4.941, 6.695, 19.455], [1.806, 2.734, 17.335], [3.514, 4.249, 13.295], [3.849, 3.139, 14.985], [8.443, 10.413, 12.185], [5.258, 7.674, 14.462], [1.567, 7.256, 13.344], [6.651, 9.118, 14.8]]}, "structure_after_r2SCAN": {"cell_angstrom": [10.5, 10.5, 29.0], "elements": "O O O O O O Si O O O O Si O Si O O O O O O Si Si O O O Si O O Si Si O O Si O O O Si Si O O O Si O Si O Si O O O O O Si Si Si O O Si Si O Si O Si O Si O O O Si O O O Si O Hf Hf O O Hf O Hf Hf O O Hf O O Hf O O O O O Hf Hf Hf O O O O O O Hf O Hf O O O Hf O Hf O Hf Hf Hf O O Hf O O O O O O Hf O O O O O O O O Hf O O O Hf Hf O O Hf Hf O O Zr O Sc O Zr Zr O O O O O O O O O O Sc O Zr O Zr Zr O", "tags": "01110010100100101010101110010100001011001011010001100111001001001101110112221122112222222111111122212222122211122111112121111222112112212122211111111111111111111111111", "positions_angstrom": [[5.513, 0.102, 5.538], [9.671, 0.733, 9.864], [10.152, 6.456, 12.06], [6.271, 6.829, 10.085], [1.048, 9.253, 6.301], [4.401, 6.578, 8.426], [4.363, 3.407, 9.678], [0.268, 1.223, 5.497], [2.927, 1.124, 12.856], [9.171, 1.807, 7.483], [7.974, 6.078, 5.369], [4.239, 0.358, 13.389], [6.774, 4.021, 6.347], [9.333, 6.546, 8.11], [6.481, 0.196, 10.024], [2.059, 8.61, 8.615], [9.945, 8.851, 10.831], [5.366, 3.629, 8.428], [9.266, 6.602, 9.706], [2.837, 3.448, 8.988], [5.149, 7.657, 9.319], [8.251, 4.642, 6.147], [7.007, 2.324, 11.59], [7.505, 5.031, 11.681], [9.758, 3.616, 12.206], [6.03, 10.327, 8.552], [4.247, 4.987, 6.384], [7.844, 7.597, 11.872], [10.263, 1.562, 8.635], [2.539, 8.718, 10.204], [8.074, 7.434, 7.556], [4.642, 2.486, 6.13], [9.298, 1.867, 5.863], [9.106, 3.44, 5.425], [0.439, 0.434, 12.152], [2.879, 0.58, 6.037], [5.944, 1.284, 11.075], [0.223, 4.862, 12.086], [4.71, 0.629, 8.011], [7.489, 8.835, 5.442], [0.171, 2.578, 18.902], [4.408, 0.924, 6.421], [1.944, 7.82, 11.415], [1.885, 0.878, 11.63], [7.22, 0.104, 7.498], [4.854, 4.661, 12.545], [5.75, 8.758, 8.315], [9.016, 5.047, 7.536], [2.831, 7.26, 6.481], [1.787, 2.342, 11.04], [2.422, 10.296, 10.576], [1.318, 0.357, 6.417], [1.547, 7.996, 7.208], [1.506, 3.45, 9.931], [4.68, 4.449, 10.924], [1.2, 4.804, 10.781], [7.268, 7.373, 6.122], [4.265, 6.544, 6.804], [6.325, 6.624, 15.483], [5.257, 3.793, 6.816], [1.049, 0.831, 7.954], [6.776, 6.406, 11.532], [5.643, 7.14, 6.162], [7.098, 10.354, 5.886], [4.633, 1.98, 10.426], [4.141, 8.408, 10.314], [0.276, 7.023, 7.49], [9.692, 10.408, 11.256], [5.387, 6.336, 12.539], [0.218, 3.054, 9.078], [8.124, 0.929, 5.225], [9.27, 7.431, 11.082], [2.632, 5.637, 17.583], [-0.183, 1.834, 23.115], [-0.182, 7.088, 23.113], [5.07, 2.987, 23.536], [7.088, 10.362, 17.144], [7.061, 8.392, 16.577], [8.571, 8.238, 23.538], [8.568, 9.674, 22.009], [-0.326, 0.633, 19.35], [8.645, 9.843, 19.892], [1.562, 8.236, 23.539], [6.817, 7.09, 23.118], [6.817, 0.584, 21.528], [3.317, 0.584, 21.526], [1.568, 4.423, 22.016], [5.068, 8.238, 23.546], [8.568, 5.796, 23.487], [3.128, 6.82, 14.334], [5.624, 1.731, 19.239], [6.696, 5.209, 17.824], [-0.098, 4.739, 15.515], [-0.144, 9.091, 15.861], [6.791, 10.444, 19.197], [1.828, 8.954, 16.57], [6.821, 3.31, 21.722], [3.317, 5.836, 21.531], [-0.18, 5.827, 21.534], [8.919, 7.94, 16.507], [-0.181, 3.301, 21.724], [3.317, 7.086, 23.118], [5.064, 0.546, 23.483], [1.566, 9.671, 22.008], [4.606, 1.15, 14.753], [-0.183, 8.551, 21.715], [1.57, 5.794, 23.488], [5.069, 4.427, 22.012], [0.903, 5.114, 13.535], [3.6, 0.969, 19.434], [8.339, 4.392, 19.869], [5.067, 9.675, 22.014], [8.571, 4.425, 22.015], [6.274, 6.381, 19.419], [5.322, 4.349, 19.865], [-0.375, 5.133, 17.453], [3.393, 4.846, 19.178], [5.013, 9.885, 19.971], [1.565, 2.983, 23.544], [4.343, 8.181, 16.195], [3.318, 3.309, 21.727], [8.236, 1.628, 18.778], [7.149, 2.932, 16.873], [6.584, 4.606, 15.83], [2.268, 1.299, 15.797], [8.566, 0.544, 23.482], [3.318, 8.558, 21.729], [-0.183, 0.577, 21.53], [6.786, 8.13, 18.545], [1.586, 4.735, 19.971], [6.816, 5.837, 21.534], [1.781, 3.849, 15.784], [8.524, 1.422, 16.439], [8.568, 2.986, 23.541], [5.066, 5.796, 23.486], [3.007, 2.772, 18.578], [6.818, 1.84, 23.111], [2.558, 7.054, 16.314], [6.817, 8.558, 21.727], [1.566, 0.541, 23.48], [3.316, 1.836, 23.112], [6.879, 3.221, 18.859], [1.63, 0.126, 19.601], [8.96, 10.348, 15.119], [-0.247, 4.492, 19.247], [8.461, 4.649, 14.777], [7.496, 0.114, 13.774], [5.98, 4.099, 13.603], [7.907, 3.451, 12.982], [3.44, 10.164, 16.047], [0.51, 8.815, 13.975], [10.002, 2.75, 16.127], [4.06, 0.144, 17.719], [10.218, 0.253, 17.327], [7.717, 1.968, 14.459], [3.815, 9.372, 13.827], [5.506, 0.371, 12.389], [4.677, 3.999, 15.963], [0.73, 6.74, 15.507], [4.451, 6.642, 19.18], [1.278, 2.364, 17.126], [3.495, 4.164, 13.222], [3.393, 3.032, 14.911], [8.364, 10.494, 12.088], [5.038, 7.671, 14.304], [1.372, 7.253, 13.295], [6.432, 9.094, 14.625]]}, "run_times": ["melt and quench of 2 cells with the learned potential PET-MAD, 64 runs (167 atoms): 2,352 to 5,204 s each on 4 vCPUs (AMD EPYC, Intel Xeon).", "r²SCAN relaxation, 128 runs (167 atoms): 99 to 1,208 s each on 16 vCPUs (AMD EPYC, Intel Xeon).", "HSE06 single point, 4 runs (167 atoms): 460 to 646 s each on 16 vCPUs (AMD EPYC)."]}